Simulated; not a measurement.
{"formula": "HfVRh4Zn2", "space_group": "P4/mmm", "property": "electric field gradients and quadrupole couplings", "method": {"name": "r²SCAN", "program": "dft", "known_error": "In our tests on 74 crystals, none a known magnet or with a U, 83 quadrupole couplings lay typically 10% from the measured ones, but small ones can be far off, and in four salts with nearly degenerate d orbitals Fe's Mössbauer splittings were mostly 1.6 to 3 times too large."}, "notes": ["The gradients are for atoms at rest. Vzz is the tensor's principal value of largest size. A coupling is the size of eQVzz/h, for the isotope's tabulated quadrupole moment Q (Stone, IAEA, INDC(NDS)-0833, 2021). A site's number counts its element's sites in the structure's order.", "Spin–orbit coupling is left out, which can move the gradients at and beside Hf. In our tests it moved some heavy elements' by next to nothing, and Bi's in Bi₂Se₃ by over half.", "The gradients are those of the magnetic state, whose order, uneven filling of the orbitals or slight distortion can give a site a gradient or an asymmetry that the structure's symmetry forbids. Where it makes a site's atoms differ, the largest is given. An NQR line leaves out the hyperfine field of that order, which would split it.", "The remaining notes are on the crystal's structure and ground state.", "r²SCAN can give a metal moments that are too large, or that the real one lacks, and can choose the wrong order."], "caution": "Some of these results are doubtful; see the notes after them.", "values": {"sites": {"Hf": {"Vzz_1e21_V_per_m2": 0.51, "asymmetry": 0.0, "isotope": "177Hf", "quadrupole_coupling_size_MHz": 41.6, "highest_NQR_line_MHz": 8.91}, "V": {"Vzz_1e21_V_per_m2": 0.41, "asymmetry": 0.0, "Vzz_axis": "along c", "isotope": "51V", "quadrupole_coupling_size_MHz": 0.517, "highest_NQR_line_MHz": 0.111}, "Rh": {"Vzz_1e21_V_per_m2": 0.44, "asymmetry": 0.85}, "Zn1": {"Vzz_1e21_V_per_m2": -0.08, "asymmetry": 0.0, "isotope": "67Zn", "quadrupole_coupling_size_MHz": 0.226, "highest_NQR_line_MHz": 0.068}, "Zn2": {"Vzz_1e21_V_per_m2": -0.5, "asymmetry": 0.0, "isotope": "67Zn", "quadrupole_coupling_size_MHz": 1.48, "highest_NQR_line_MHz": 0.444}}}, "structure": {"cell": {"a": 4.291, "c": 6.19}, "sites": [["Hf", "1a", 0, 0, 0], ["V", "1d", 0.5, 0.5, 0.5], ["Rh", "4i", 0, 0.5, 0.2645], ["Zn", "1b", 0, 0, 0.5], ["Zn", "1c", 0.5, 0.5, 0]], "relaxed_in": "r²SCAN", "starting_structure": "a calculated one from the Open Quantum Materials Database"}, "ground_state": {"method": "r²SCAN", "program": "dft", "energy_above_hull_meV_per_atom": 16, "magnetic_order": "ferromagnetic", "kind_of_order_is_decided_in_this_method": false}, "notes_on_the_results": {"notes": ["At V, a coarser mesh of k-points changes the gradient by 5%.", "By Löwdin's projections, V's d orbitals hold 3.77 electrons, and dxy + dx²−y² − (dxz + dyz)/2 − dz² is +0.02, with z along the axis of Vzz. These counts move charge from anions to cations, so they compare only between sites with like neighbours, and to about 0.03 electron. A positive imbalance makes Vzz more positive, but uneven p orbitals, which aren't counted, often outweigh it.", "At Hf, Rh, Zn1 and Zn2, a coarser mesh of k-points may change the gradient by up to a quarter, or by 0.04 × 10²¹ V/m² where it is small.", "Where the asymmetry is near 1, Vzz's sign and axis say little.", "The remaining notes are on the crystal's structure and ground state.", "The magnetic order is undecided, since the lowest states are too close to rank with confidence."]}, "run_times": {"this_property": ["r²SCAN single point with electric field gradients, 2 runs (8 atoms, spin-polarised): 44 s (1,694 k-points) and 92 s (3,528 k-points) on 16 vCPUs (AMD EPYC).", "r²SCAN single point (8 atoms, 768 k-points, spin-polarised): 70 s on 4 vCPUs (AMD EPYC).", "Together these used 41 vCPU-minutes."]}}